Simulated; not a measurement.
{"formula": "Ti2Ni9Pt", "space_group": "P4/mmm", "property": "magnetic ground state among collinear orders", "method": {"name": "r²SCAN", "program": "dft", "known_error": "On metals of V to Ni other than oxides and halides in our tests, it told rightly whether a magnet has a net moment or is an antiferromagnet in 82 of 96, made strong magnets' net moments 14% too large on average, and gave moments to 13 of 22 that have no magnetic order. Its competing phases and elements may have used any of our builds. Put on one zero, their energies agreed within 0.13 meV per atom in nine of ten, but about one magnetic run in fifty ended in another state."}, "notes": ["The moments are spins alone, and a site's is that within a sphere whose radius is about 0.4 of its atom's shortest bond.", "A label such as Ni1 counts that element's sites, in the structure's order.", "The values with spin–orbit coupling rest on a further run, with no atom moved and the spins started along c. All the others leave it out.", "Moments that are too large can reverse the polarisation's sign, as they do in iron.", "In our tests r²SCAN made most magnetic metals' net moments too large, a few by over half. A weak moment can be several times too large, and even a large one may not be real."], "caution": "Some of these results are doubtful; see the notes after them.", "structure": {"cell": {"a": 3.581, "c": 10.793}, "sites": [["Ti", "2g", 0, 0, 0.3334], ["Ni", "1c", 0.5, 0.5, 0], ["Ni", "2e", 0, 0.5, 0.5], ["Ni", "2h", 0.5, 0.5, 0.3362], ["Ni", "4i", 0, 0.5, 0.1723], ["Pt", "1a", 0, 0, 0]], "relaxed_in": "r²SCAN", "starting_structure": "a calculated one from the Alexandria database"}, "values": {"magnetic_order": "ferromagnetic", "kind_of_order_is_decided_in_this_method": false, "net_moment_μB_per_formula_unit": 1.46, "magnetisation_T": 0.12, "site_moments_μB": {"Ti": -0.08, "Ni1": 0.29, "Ni3": 0.06, "Ni4": 0.32, "Pt": 0.17}, "spin_polarisation_at_fermi_level_percent": -59, "with_spin_orbit": {"sizes_of_spin_moments_μB": {"Ni": {"from": 0.01, "to": 0.28}, "Pt": 0.15}, "net_spin_moment_μB_per_formula_unit": 1.29}, "without_it_on_the_same_k_points": {"sizes_of_spin_moments_μB": {"Ni": {"from": 0.01, "to": 0.32}, "Pt": 0.16}, "net_spin_moment_μB_per_formula_unit": 1.45}, "list_of_orders": [{"order": "parallel spins (0.1 μB on Pt)", "energy_meV_per_magnetic_atom": 0}, {"order": "spins opposed in all of the Ni4–Ni4 pairs at 7.07 Å", "energy_meV_per_magnetic_atom": 0.3}, {"order": "no moments", "energy_meV_per_magnetic_atom": 8.0}]}, "ground_state": {"method": "r²SCAN", "program": "dft", "energy_above_hull_meV_per_atom": 82}, "notes_on_the_results": {"notes": ["By their coarse meshes of k-points, the list's energies can be several meV off.", "The polarisation is averaged over about 0.1 eV, and is negative since it favours the minority spin.", "The magnetic order is undecided, since the lowest states are too close to rank with confidence. One of them has opposed spins and no net moment, and the values are for another. DFT often gives a metal weak moments that the real one lacks, so this one's may not be real.", "This is the lowest state found from 14 collinear starts. The list's distances and energies, per magnetic atom, are from rougher runs with fewer k-points, on the structure relaxed from parallel spins. With the full k-points, and relaxed only where that promised a gain, the best other state lies 0.6 meV per magnetic atom higher. The atoms that count as magnetic here are 5/9 of the Ni and all of the Pt."]}}